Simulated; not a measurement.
{"formula": "K3V5O14", "space_group": "P31m", "property": "electronic permittivity and Born charges", "method": {"name": "HSE06 perturbation theory, with the ions held, on the structure from r²SCAN", "program": "dft", "known_error": "In our tests of HSE06 on 19 crystals without moments, the electronic permittivity was typically 2% from the measured one, and at worst 35% too low."}, "notes": ["The indices and the reflectance, at normal incidence, hold well below the gap and above the vibrations, and the polarisability is by Clausius and Mossotti's relation. A single permittivity is a mean over directions, and the single index and the reflectance follow from the mean electronic permittivity. The principal indices are listed lowest first, and the birefringence is their spread.", "Tensors have x along a and y in the plane of a and b, and a Born tensor is that of the atom at its site's listed position, with a row for each direction of the field. An element's sites are numbered in the structure's order.", "The structure's stability wasn't tested in HSE06.", "The remaining notes are on the crystal's structure and ground state.", "In our tests on thirteen oxides of pentavalent V, the gap in r²SCAN was from 13% narrower than the measured one to 30% wider, and more often wider."], "values": {"electronic_permittivity": 3.75, "refractive_index": 1.94, "principal_refractive_indices": [1.654, 2.062, 2.062], "birefringence": 0.408, "reflectance_below_the_gap": 0.102, "electronic_polarisability_Å3_per_formula_unit": 37.4, "electronic_permittivity_tensor": [[4.25, 0, 0], [0, 4.25, 0], [0, 0, 2.74]], "born_charges_e": [{"site": "K", "mean": 1.26, "tensor": [[1.22, 0, 0.01], [0, 1.17, 0], [-0.02, 0, 1.4]]}, {"site": "V1", "mean": 4.51, "tensor": [[5.31, 0.39, 0], [-0.39, 5.31, 0], [0, 0, 2.92]]}, {"site": "V2", "mean": 5.68, "tensor": [[8.01, 0, -0.16], [0, 6.49, 0], [-0.03, 0, 2.55]]}, {"site": "O1", "mean": -1.24, "tensor": [[-0.75, -0.03, 0], [0.03, -0.75, 0], [0, 0, -2.24]]}, {"site": "O2", "mean": -2.63, "tensor": [[-1.69, 0, 0.27], [0, -5.56, 0], [0.25, 0, -0.66]]}, {"site": "O3", "mean": -1.09, "tensor": [[-0.73, 0, 0.71], [0, -0.69, 0], [0.15, 0, -1.86]]}, {"site": "O4", "mean": -2.7, "tensor": [[-5.66, 1.07, -0.17], [1.35, -1.49, -0.05], [-0.14, 0, -0.94]]}]}, "structure": {"cell": {"a": 8.645, "c": 5.063}, "sites": [["K", "3c", 0.3909, 0, 0], ["V", "2b", "1/3", "2/3", 0.4677], ["V", "3c", 0.7712, 0, 0.4791], ["O", "2b", "1/3", "2/3", 0.7893], ["O", "3c", 0.1685, 0, 0.4097], ["O", "3c", 0.7512, 0, 0.7929], ["O", "6d", 0.1684, 0.7071, 0.3498]], "relaxed_in": "r²SCAN", "starting_structure": "a measured one from the Crystallography Open Database"}, "ground_state": {"method": "r²SCAN", "program": "dft", "energy_above_hull_meV_per_atom": 0, "magnetic_order": "none"}, "run_times": {"this_property": ["HSE06 single point (22 atoms, 16 k-points): 22 s on 16 vCPUs (AMD EPYC).", "HSE06 DFPT permittivity and Born charges with their ground state (22 atoms, 16 k-points, further k-points of its own for the field's response): 78 s on 16 vCPUs (AMD EPYC).", "Together these used 27 vCPU-minutes."]}}